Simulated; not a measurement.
{"formula": "ScTi4N5", "space_group": "Immm", "property": "optical response and colour of a metal", "method": {"name": "r²SCAN", "program": "dft", "known_error": "In our tests on 21 metals, its reflectance near 633 nm missed the measured one by 4 percentage points in the median, but by 19 to 28 in copper, TiN and AuAl₂, and in an earlier test by 38 in VN."}, "notes": ["The spectrum is that of independent particles, without local fields or spin–orbit coupling. The free electrons' damping isn't calculated, but taken as 0.1 eV. The transitions between bands are smeared by 0.1 eV, and their lifetimes, which would smooth peaks and dips, are left out.", "A reflectance is a flat surface's at normal incidence, and the colour is that of its mirror reflection in daylight. They and ε are means over polarisations. The film is free-standing and has that mean ε, and the sunlight is AM1.5G. The sphere is far smaller than the wavelength, and a value for a range is a mean over photon energy. The dip is the lowest clear local minimum from 390 to 750 nm, and its place is only rough.", "The lowest plasmon is taken as the first energy at which ε₁ rises through zero with an ε₂ under 2, or under 5 if that zero is sharp. The strongest peak of energy loss can lie far higher."], "values": {"unscreened_plasma_energy_of_free_electrons_eV": 6.07, "least_unscreened_plasma_energy_over_polarisations_eV": 5.01, "polarisation_of_plasmon_and_onset": "along b", "lowest_plasmon_eV": 2.46, "interband_onset_eV": null, "width_of_clear_window_above_plasmon_eV": 0.0, "reflectance_percent": {"450 nm": 12, "550 nm": 52, "633 nm": 77, "650 nm": 79}, "permittivity_at_633_nm": {"ε1": -6.3, "ε2": 2.7}, "dip_in_reflectance": {"wavelength_nm": 460, "reflectance_percent": 12}, "interband_ε2": {"0.5 eV": 51, "0.75 eV": 34, "1 eV": 14, "1.25 eV": 6.7, "1.5 eV": 3.9, "2 eV": 2.2, "3 eV": 2.7, "5 eV": 8.4}, "plasmonic_quality_−ε1/ε2_at_633_nm": 2.3, "colour_CIELAB": {"L*": 77, "a*": 11, "b*": 57, "C*": 58}, "sunlight_absorbed_by_an_opaque_piece_percent": 31, "daylight_through_a_10_nm_film_percent": 75, "width_of_hyperbolic_range_eV": 0.0, "absorption_of_a_small_sphere_in_water_um2_per_um3": {"400 to 700 nm": 39, "700 to 1350 nm": 3.1}, "mean_interband_ε2_from_800_to_2500_nm": 19}, "structure": {"cell": {"a": 3.025, "b": 4.285, "c": 15.128}, "sites": [["Sc", "2a", 0, 0, 0], ["Ti", "4i", 0, 0, 0.2028], ["Ti", "4i", 0, 0, 0.3975], ["N", "2d", 0.5, 0, 0.5], ["N", "4j", 0.5, 0, 0.1044], ["N", "4j", 0.5, 0, 0.3001]], "relaxed_in": "r²SCAN", "starting_structure": "a calculated one from the Alexandria database"}, "ground_state": {"method": "r²SCAN", "program": "dft", "energy_above_hull_meV_per_atom": 13, "magnetic_order": "none"}, "notes_on_the_results": {"notes": ["The free electrons' plasma energy is 6.07 eV (6.1 along a, 7.0 along b and 5.0 along c). The plasmon is given for light polarised along b, where the crystal conducts best. With the transitions between bands, the lowest plasmon lies at 2.46 eV, where that polarisation's ε₁ rises through zero and ε₂, with the free electrons' part, is 1.9. By axis, the lowest plasmons are: 2.50 eV along a, 2.46 eV along b and none under 8 eV (a zero at 2.55 eV is too damped) along c.", "Up to 8 eV, the mean ε₂ of the transitions between bands has a local peak of 9.5 at 5.4 eV. For light polarised along b, the ε₂ of the transitions between bands is already over 1 at 0.3 eV, the lowest energy that is looked at, so no onset is given. It is over 1 at the plasmon, so no clear window, in which it would stay under 1, opens there.", "At 633 nm, depending on the polarisation, it reflects 79% along a, 77% along b and 75% along c, a contrast of 4 points.", "Between 0.5 and 5 eV, a small sphere of it in water absorbs with its most prominent peak at 2.16 eV, where its cross-section for each volume is 97 μm² per μm³ and ε is −3.4 + 2.1i for the polarisation that absorbs most. The sphere's plasmon needs ε₁ near −3.5 and a small ε₂.", "From 7.04 eV to 7.34 eV, ε₁ is negative for one polarisation and positive for another, and that is the widest of several such stretches. But to count as hyperbolic it has to be larger in size than ε₂ in both, and no such range is 0.05 eV wide. Within that stretch it comes nearest at 7.20 eV, where ε is 0.38 + 7.3i along a, −0.18 + 7.0i along b and 0.48 + 7.3i along c."]}, "run_times": {"this_property": ["r²SCAN single point with independent-particle optics (10 atoms, 560 k-points, 59 empty bands): 40 min on 4 vCPUs (AMD EPYC)."]}}